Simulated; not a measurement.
{"formula": "CuSbS2", "space_group": "Pnma", "property": "band gap under pressure", "method": {"name": "r²SCAN+rVV10, from cells of slightly less and more volume with the shape and atoms relaxed, at 0 K", "program": "dft", "known_error": "In our tests of r²SCAN on nine mostly stiff crystals without moments, the gap's dE/d ln V was on average 1.0 eV from the measured one and its dE/dP 7 meV per GPa, though a soft crystal's error per GPa can be many times that."}, "notes": ["Its molecules, chains or layers are only weakly bound to one another, so the modulus, and any slope per GPa, is rough.", "The slopes leave out spin–orbit coupling, which can change them.", "The remaining notes are on the crystal's structure and ground state.", "r²SCAN+rVV10 puts Cu's and Ag's filled d levels too high, so such a compound's gap is typically 0.6 to 1.1 eV too narrow, and can close."], "caution": "The crystal's structure or ground state is in some doubt; see the notes after the results.", "structure": {"cell": {"a": 6.045, "b": 3.772, "c": 14.41}, "sites": [["Cu", "4c", 0.2458, 0.25, 0.1736], ["Sb", "4c", 0.2738, 0.25, 0.9364], ["S", "4c", 0.1216, 0.25, 0.3224], ["S", "4c", 0.378, 0.25, 0.5986]], "relaxed_in": "r²SCAN+rVV10", "starting_structure": "a measured one from the Crystallography Open Database"}, "values": {"gap_slope_with_pressure_meV_per_GPa": null, "gap_slope_with_log_volume_eV": null, "least_direct_gap_slope_with_log_volume_eV": -3.25, "hydrostatic_bulk_modulus_GPa": 55.1}, "measured": ["The measured bulk modulus is 49 ± 3 GPa, by x-ray diffraction under pressure, on a single crystal (Comodi et al., European Journal of Mineralogy, 2018).", "A bulk modulus that is fitted to volumes under pressure depends on how fast the fit lets it rise with pressure, and can be off by several per cent. At room temperature it also tends to lie below its value at 0 K."], "ground_state": {"method": "r²SCAN+rVV10", "program": "dft", "energy_above_hull_meV_per_atom": 2, "band_gap_eV": 0.98, "band_gap_with_spin_orbit_eV": 0.97, "magnetic_order": "none"}, "notes_on_the_results": {"notes": ["With 2% less and more volume (steps of 0.02 in ln V), and the shape and atoms relaxed, the pressure changes by +1.19 and −1.02 GPa, which is a bulk modulus of 55.1 GPa. Each 1% of volume changes a by 0.30%, b by 0.25% and c by 0.45%.", "The r²SCAN+rVV10 gap changes by −28 meV when squeezed and by −27 meV when stretched. Those make no single slope, as the bottom of the conduction bands moves to another k-point when stretched. The squeezed side alone gives a dE/d ln V of 1.40 eV and the stretched side −1.34, and neither counts as a result.", "The least direct gap changes by +62 meV when squeezed and by −68 meV when stretched, so its dE/d ln V is −3.25 eV and its dE/dP is 59.0 meV per GPa.", "The remaining notes are on the crystal's structure and ground state.", "Learned potentials relaxed some other structures of this formula and put them higher, and DFT didn't calculate them, so one may still be lower."]}, "run_times": {"this_property": ["r²SCAN+rVV10 relaxation in a fixed cell, 6 runs (16 atoms, 120 k-points): from 12 s (1 step) to 29 s (7 steps) on 16 vCPUs (AMD EPYC), summing to 2.1 min.", "r²SCAN+rVV10 single point with band energies, 3 runs (16 atoms): from 6 s (30 k-points, bands at 25 k-points) to 11 s (80 k-points, bands at 47 k-points) on 16 vCPUs (AMD EPYC), summing to 26 s.", "Together these used 41 vCPU-minutes."]}}